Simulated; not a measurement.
{"formula": "Rb6Si10O23", "space_group": "Amm2", "property": "surface energy and band edges", "of": {"face": "(1 0 0)", "terminations": ["Rb3O2, with 2 Si at 1.53 Å beneath it as cut", "2 Si, with 2 O at 0.11 Å beneath it as cut"]}, "method": {"name": "r²SCAN on a slab", "program": "dft"}, "notes": ["The cut breaks 13.0 Rb–O (2.99 to 3.31 Å) and 2.6 Si–O (1.62 Å) bonds per nm², for the two new faces together.", "The slab's two sides differ, so its energy and stress are their means, and any pair of numbers is in the order of the terminations.", "The slab is bare and stoichiometric. A learned potential (PET-OMat) chose its cut.", "The remaining notes are on the crystal's structure and ground state.", "The gap in r²SCAN is typically 20 to 30% too narrow, by our tests."], "caution": "Some of these results are doubtful; see the notes after them.", "structure": {"cell": {"a": 8.122, "b": 16.454, "c": 9.348}, "sites": [["Rb", "2a", 0, 0, 0.0034], ["Rb", "2b", 0.5, 0, 0], ["Rb", "4d", 0, 0.121, 0.6343], ["Rb", "4e", 0.5, 0.1195, 0.6353], ["Si", "4c", 0.2001, 0, 0.3566], ["Si", "8f", 0.1898, 0.204, 0.9429], ["Si", "8f", 0.3117, 0.1697, 0.238], ["O", "2a", 0, 0, 0.3388], ["O", "4c", 0.2589, 0, 0.5161], ["O", "4d", 0, 0.2304, 0.9049], ["O", "4e", 0.5, 0.1743, 0.1809], ["O", "8f", 0.1993, 0.2138, 0.119], ["O", "8f", 0.2434, 0.1196, 0.8805], ["O", "8f", 0.2625, 0.0758, 0.2554], ["O", "8f", 0.2981, 0.2165, 0.3891]], "relaxed_in": "r²SCAN", "starting_structure": "a calculated one from the Materials Project", "slab": {"atoms": 117, "thickness_A": 24.4, "surface_cell": {"a": 9.35, "b": 9.46, "gamma": 60.4}}}, "values": {"mean_surface_energy_J_per_m2": null, "ionisation_energy_eV": null, "electron_affinity_eV": null}, "ground_state": {"method": "r²SCAN", "program": "dft", "energy_above_hull_meV_per_atom": 7, "magnetic_order": "none"}, "notes_on_the_results": {"notes": ["As cut, the slab has an electric field inside, from a polar cut or from charge that passes between its sides, and it wasn't relaxed. Another termination of this face needn't have one. Such a field tilts a slab's levels, and makes its energy depend on its thickness. So its figures are unreliable, and none is given as a value.", "The remaining notes are on the crystal's structure and ground state.", "Another structure of this formula, a measured one (COD 1528018) in space group Amm2 too but with its atoms arranged differently, lies 6 meV per atom below the crystal."], "on_the_method": {"known_error": "None applies, since it gives no value."}}, "run_times": {"this_property": ["The learned potential PET-OMat, first guess at the structure, which DFT may not use (39 atoms): 10 s on 4 vCPUs (AMD EPYC).", "The learned potential PET-OMat, screening and relaxations of candidate slabs, 6 runs: from 2.7 min (at most 128 atoms, 1 face) to 34 min (at most 128 atoms, 12 faces) on 16 vCPUs, summing to 66 min.", "r²SCAN single point, 21 runs: from 35 s (78 atoms, 9 k-points, cell with vacuum) to 6.8 min (117 atoms, 30 k-points, cell with vacuum) on 16 vCPUs, summing to 57 min.", "r²SCAN single point, 5 runs (39 atoms): from 24 s (3×3×3 k-mesh) to 55 s (30 k-points) on 4 vCPUs (AMD EPYC), summing to 3.0 min.", "r²SCAN relaxation in a fixed cell (78 atoms, 4 k-points, cell with vacuum, 28 steps): 1.9 min on 16 vCPUs (AMD EPYC).", "r²SCAN single point with band energies, 2 runs (39 atoms, bands at 1 k-point): 15 s (8 k-points) and 28 s (3×3×3 k-mesh) on 4 vCPUs (AMD EPYC).", "HSE06 single point (39 atoms, 8 k-points): 20 s on 16 vCPUs (AMD EPYC).", "Together these used 34 vCPU-hours.", "These runs were for 10 cuts of its faces together."]}}